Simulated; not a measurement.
{"formula": "ScAlO3", "space_group": "Pnma", "property": "point defect", "of": {"defect": "Si on Al's site"}, "method": {"name": "r²SCAN supercell at one k-point, searched from several starting structures in PBEsol, corrected for its size, and set against HSE06's band edges", "program": "VASP 6.6.1, with our DFT code for the band edges and the permittivity, and pydefect 0.10.1 for the correction", "known_error": "Twenty donors' levels were 0.15 eV from measured ones on average, but the seven deeper than 0.1 eV were 0.4 off and the worst 1.4; formation energies were 0.5 eV off for Schottky and Frenkel pairs, nearly all in halides, and a like calculation of neutral oxygen vacancies was 0.8 eV off."}, "notes": ["Charges from +1 to −1 were calculated, in a supercell of 80 atoms whose images lie 9.9 Å apart. There, at one mean-value k-point, away from Γ, VASP relaxed nine defect structures with PBEsol, and then, with r²SCAN, the best at each charge that the defect held. A relaxation stops, often at its first step in the second functional, once it is predicted to gain under 4 meV more in the first or 8 meV in the second, and that gain is counted. One that runs out of steps may have up to 50 meV left. The size correction (after Kumagai and Oba) uses a static permittivity of 16 to 20 by axis.", "The remaining notes are on the crystal's structure and ground state.", "The gap in r²SCAN is typically 20 to 30% too narrow, by our tests."], "caution": "Some of these results are doubtful; see the notes after them.", "values": {"host_band_gap_eV": 6.57, "stable_charges": [1, 0], "further_charges_may_be_stable": true, "transition_levels": [{"charges": "+1/0", "above_valence_band_eV": 5.73, "below_conduction_band_eV": 0.84, "kind": "electron localised at the defect"}], "formation_energy_with_fermi_level_at_valence_band_top_eV": {"+1": -3.18, "0": 2.56, "-1": 9.93}, "formation_energy_with_fermi_level_in_mid_gap_eV": 0.11, "growth_for_these_energies": {"favours_the_defect": "most", "chemical_potentials_from_elements_at_0_K_eV": {"Si": 0.0, "Al": -1.31}, "in_equilibrium_with": ["the phases into which the crystal would decompose, in its place", "elemental Si", "solid Sc₃AlO₆ from Alexandria", "solid Sc₂Si₂O₇ from the Materials Project"]}, "unpaired_electrons": {"+1": 0, "0": 1}, "capture_of_a_carrier": {"charge_before": 0, "captures": "hole", "zero_phonon_line_eV": 5.73, "relaxation_energy_eV": 0.87, "mean_phonon_energy_meV": 75, "huang_rhys_factor": 11.6, "classical_barrier_to_nonradiative_capture_eV": 6.84, "emission_peak_if_radiative_eV": 4.87, "emission_width_at_300_K_eV": 0.63}}, "structure": {"cell": {"a": 5.223, "b": 7.211, "c": 4.929}, "sites": [["Sc", "4c", 0.0695, 0.25, 0.4784], ["Al", "4a", 0, 0, 0], ["O", "4c", 0.4555, 0.25, 0.6208], ["O", "8d", 0.1947, 0.5617, 0.6915]], "relaxed_in": "r²SCAN", "starting_structure": "a measured one from the Crystallography Open Database"}, "ground_state": {"method": "r²SCAN", "program": "our DFT code", "energy_above_hull_meV_per_atom": 15, "magnetic_order": "none"}, "notes_on_the_results": {"notes": ["Aligned by the mean electrostatic potential, HSE06's valence-band top lies 0.77 eV below r²SCAN's, and its conduction-band bottom 0.59 eV above r²SCAN's, whose gap is 5.22 eV with the supercell's settings. Unless it is said below, a deep level stays put while those edges move, so its depth changes by that edge's shift.", "At the level (+1/0) the electron is localised on a single Sc (one with 8 O neighbours). Its energy is taken from the orbital that it fills, in the distorted cell with that orbital empty, since r²SCAN would spread it out, and moves with the conduction-band bottom from r²SCAN to HSE06. It isn't known whether the defect can turn negative, since no starting structure put a second electron into the first one's distortion.", "At a charge of +1, it has 6 O at 1.79 to 1.82 Å, where Al had 6 O at 1.88 to 1.91 Å. At a charge of 0 the defect has the localised electron. 84% of its orbital is on one Sc. The Sc's 8 bonds to O, of 2.11 to 2.57 Å, change by between −0.04 and +0.10 Å.", "These energies put the crystal 15 meV per atom above its competing phases of other formulas, which is within the functional's error, so it is taken as level with them, which narrows the chemical potentials' range or fixes them.", "At a charge of 0 the defect can capture a hole from the valence-band top, which frees 5.73 eV. The atoms then move, by 1.2 amu^½ Å in mass-weighted distance, and give 0.87 eV to phonons, so the emission peaks at 4.87 eV. Of that relaxation, 0.38 eV is the correction for the cell's size, mostly for the ions' polarisation beyond it. The motion and its forces are only those within the cell. By the forces that set off that motion, the phonons' mean energy is 75 meV, and so the Huang–Rhys factor is 12. That makes the band 0.60 eV wide at half its height in the cold, and 0.63 eV at 300 K. The two states' parabolas cross 6.8 eV up, which is the classical barrier to capture without light. Any error in HSE06's gap passes into these energies. Stiff modes rule the phonons' mean energy, so the Huang–Rhys factor is a lower bound. The hole is taken from its band's edge, though by this method it first traps itself in this crystal, by 0.43 eV, which would lower the zero-phonon line by as much. In our tests in GaN, this method's emission peaks were 0.15 to 0.9 eV too low.", "By this method an electron also traps itself in the perfect crystal, by 0.58 eV, so no more than the rest of its depth binds it to the defect.", "O₂ is taken as no richer than at 1000 K and 1 bar, and all else is at 0 K. With the Fermi level less than 3.18 eV above the valence-band top its energy is below zero, so it would form until it had pushed the Fermi level back.", "Only the nearest neighbours are listed, so longer bonds may be left out. HSE06 often makes so wide a gap too narrow, by a few tenths of an eV or, in the widest, by over 2 eV, so levels may lie further from one edge or both than is given, and one just inside the true gap may be missed. The edges' error also passes into the formation energies of charged states, and of those with a shallow or localised carrier."]}, "run_times": {"this_property": ["Our DFT code, r²SCAN single point (20 atoms, 72 k-points): 7 s on 4 vCPUs (AMD EPYC).", "Our DFT code, HSE06 single point with band energies (20 atoms, 36 k-points, bands at 4 k-points): 47 s on 16 vCPUs (AMD EPYC).", "Our DFT code, r²SCAN single point with band energies (20 atoms, 96 k-points, bands at 4 k-points): 13 s on 4 vCPUs (AMD EPYC).", "Our DFT code, r²SCAN DFPT Γ-point phonons, permittivity and Born charges with their ground state (20 atoms, 72 k-points, further k-points of its own for the field's response): 28 s on 16 vCPUs (AMD EPYC).", "pydefect, finite-size charge corrections, 14 runs: 2 to 3 s each on 4 vCPUs, summing to 31 s.", "Its runs, timed or not, include those on the perfect crystal, and any on an element, but not those behind its hull of competing phases."]}}